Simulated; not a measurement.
{"material": "ScB₁₂ on H-terminated diamond(001)", "family": "contacts to diamond", "design": {"semiconductor": "diamond", "face": "(001)", "contact": "ScB12", "termination": "H"}, "name": "ScB₁₂ on H-terminated diamond(001)", "semiconductor": "diamond", "semiconductor_face": "(001)", "contact": "ScB12", "contact_structure": "relaxed from COD 1511397", "contact_space_group": "Fm-3m", "spin": "none, so any magnetic order is left out", "terminating_element": "H", "segregated_element": null, "method": "Periodic cells of alternating semiconductor and contact, each with two interfaces and its own orientation of the contact, which takes the strain. The learned potential PET-MAD chose each cell's endings and arrangement. Our DFT code then relaxed all but the semiconductor's middle in r²SCAN (PAW, 480 eV). A barrier joins r²SCAN's Fermi level to the bulk's HSE06 band edges through the electrostatic potential in that middle, with spin–orbit coupling in the valence edge. It and the interface energy are means of the cell's two interfaces. The interface energy is against the bulk semiconductor and the strained contact, whose strain energy is the learned potential's, at the chemical potentials given, which are in the middle of any range that is left free, and against the pure element for any added atoms. That with no reservoir has each cell at the potentials that favour it least, of those that the two crystals allow. A relaxation has settled once its forces are under 0.12 eV/Å and the next step promises under 0.03 eV, or once they are under 0.35 eV/Å and two steps have gained under 0.03 eV.", "check_against_measurements": {"summary": "This method failed its comparison with measurements on such contacts. Against published hole barriers of 38 contacts on bare or terminated diamond, it was 0.62 eV off (root mean square), and 0.31 eV too high on average. The difference between two contacts or terminations was 0.66 eV off, which ties with the 0.67 eV of predicting none. Compounds and interface energies are unchecked. That comparison came before terminated faces were made to keep their order, and a rerun of most of those cases was no better. The calculated gap is 5.30 eV, against a measured 5.47 (as quoted by Baumann and Nemanich, Journal of Applied Physics 83, 2072, 1998). So these values are this method's, and aren't known to be a real contact's.", "properties": {}}, "notes": ["every interface is clean and at 0 K; the search lets the outer 3 to 4 Å of each crystal mix, which for a reactive metal can take up most or all of the contact, as that may be only 11 Å thick", "the search is short and can miss the lowest arrangement, and the barriers have no image lowering or band bending", "the k-mesh is shifted to leave out the zone's centre, so states at a band's very edge aren't sampled; a negative barrier means that the Fermi level lies in the band, and its size is rough", "VASP supplied the band edges' small steps from the k-mesh to the true extrema, and the spin–orbit shift", "each face has one terminating atom for each of its outer atoms, and the search favoured arrangements that keep that layer on it under the contact"], "caution": "Some of these results are doubtful; see the notes after them.", "electron_barrier_eV": 4.92, "hole_barrier_eV": 0.37, "hse06_band_gap_eV": 5.3, "interface_energy_J_per_m2": 2.51, "interface_energy_with_no_reservoir_J_per_m2": 2.8, "values_are": "means over the cells", "cells_without_a_result": 0, "barrier_standard_error_eV": 0.1, "barrier_standard_error_is": "from the 0.14 eV by which such a contact's cells usually scatter", "chemical_potentials_against_the_elements_eV": {"C": 0.0, "Sc": -1.49, "B": -0.12}, "cells": [{"contact_face": "(100)", "contact_strains_percent": [-3.8, -3.8], "area_angstrom2": 25.4, "formula": "C84H8B40Sc4", "electron_barrier_eV": 4.91, "hole_barrier_eV": 0.38, "interface_energy_J_per_m2": 2.12, "k_mesh": [6, 6, 1], "largest_force_eV_per_angstrom": 0.225, "relaxation_settled": true, "thickest_mixed_layer_angstrom": 0.0, "contact_atoms": 44, "contact_atoms_over_3.6_angstrom_from_the_semiconductors": 44, "structure_from_the_learned_potential": {"lattice_angstrom": [[5.035, 0.0, 0.0], [0.0, 5.035, 0.0], [-2.084, 0.489, 37.144]], "species": ["B", "B", "B", "B", "B", "B", "B", "B", "Sc", "B", "B", "B", "B", "H", "H", "H", "H", "C", "C", "C", "C", "C", "C", "C", "C", "C", "C", "C", "C", "C", "C", "C", "C", "C", "C", "C", "C", "C", "C", "C", "C", "C", "C", "C", "C", "C", "C", "C", "C", "C", "C", "C", "C", "C", "C", "C", "C", "C", "C", "C", "C", "C", "C", "C", "C", "C", "C", "C", "C", "C", "C", "C", "C", "C", "C", "C", "C", "C", "C", "C", "C", "C", "C", "C", "C", "C", "C", "C", "C", "C", "C", "C", "C", "C", "C", "C", "C", "C", "C", "C", "C", "H", "H", "H", "H", "B", "B", "B", "B", "Sc", "B", "B", "B", "B", "B", "B", "B", "B", "B", "B", "B", "B", "Sc", "B", "B", "B", "B", "B", "B", "B", "B", "B", "B", "B", "B", "Sc"], "cartesian_positions_angstrom": [[3.627, 4.086, -15.415], [0.42, 0.879, -15.333], [3.741, 0.774, -15.332], [5.35, 4.2, -15.326], [2.834, 3.295, -14.186], [1.155, 1.619, -14.013], [1.11, 3.41, -14.051], [2.945, 1.573, -14.068], [4.552, -0.024, -13.133], [2.144, 0.71, -12.879], [5.261, 2.586, -12.89], [3.516, 2.624, -12.729], [2.185, 3.997, -12.738], [1.243, 3.777, -9.835], [3.785, 3.764, -9.826], [1.243, 1.265, -9.831], [3.797, 1.258, -9.832], [4.226, 1.256, -8.828], [0.809, 3.775, -8.833], [4.223, 3.777, -8.827], [0.807, 1.255, -8.83], [3.87, 0.001, -8.013], [1.161, -0.004, -8.016], [3.875, 2.515, -8.012], [1.162, 2.515, -8.021], [2.518, -0.002, -7.209], [2.516, 2.519, -7.211], [5.037, 2.514, -7.024], [5.035, 0.005, -7.026], [2.516, 1.26, -6.286], [2.515, 3.776, -6.286], [0.001, 1.26, -6.173], [5.036, 3.778, -6.18], [1.274, 3.78, -5.338], [3.761, 1.261, -5.341], [1.274, 1.255, -5.341], [3.759, 3.774, -5.341], [3.763, 0.0, -4.451], [1.273, 0.001, -4.446], [1.27, 2.516, -4.452], [3.764, 2.518, -4.447], [2.518, 2.518, -3.561], [2.518, 0.0, -3.561], [0.0, 2.518, -3.561], [0.0, 0.0, -3.561], [2.518, 3.777, -2.67], [2.518, 1.259, -2.67], [0.0, 3.777, -2.67], [0.0, 1.259, -2.67], [3.777, 1.259, -1.78], [3.777, 3.777, -1.78], [1.259, 1.259, -1.78], [1.259, 3.777, -1.78], [3.777, 2.518, -0.89], [3.777, 5.036, -0.89], [1.259, 2.518, -0.89], [1.259, 5.036, -0.89], [0.0, 0.0, 0.0], [0.0, 2.518, 0.0], [2.518, 0.0, 0.0], [2.518, 2.518, 0.0], [0.0, 1.259, 0.89], [0.0, 3.777, 0.89], [2.518, 1.259, 0.89], [2.518, 3.777, 0.89], [1.259, 3.777, 1.78], [1.259, 1.259, 1.78], [3.777, 3.777, 1.78], [3.777, 1.259, 1.78], [1.259, 0.0, 2.67], [1.259, 2.518, 2.67], [3.777, 0.0, 2.67], [3.777, 2.518, 2.67], [2.518, 2.518, 3.561], [2.518, 0.0, 3.561], [5.036, 2.518, 3.561], [5.036, 0.0, 3.561], [2.511, 1.246, 4.448], [5.029, 3.791, 4.448], [0.003, 1.245, 4.447], [2.519, 3.789, 4.447], [1.256, 3.787, 5.336], [3.775, 1.245, 5.336], [1.259, 1.243, 5.34], [3.772, 3.791, 5.341], [3.777, 2.518, 6.176], [1.254, 2.514, 6.178], [1.259, -0.001, 6.276], [3.776, -0.002, 6.277], [5.033, 2.518, 7.032], [2.515, 2.518, 7.023], [2.518, 0.003, 7.202], [-0.001, -0.001, 7.202], [5.034, 1.352, 8.019], [-0.001, 3.684, 8.019], [2.514, 3.683, 8.009], [2.52, 1.356, 8.016], [1.258, 1.707, 8.827], [3.773, 3.333, 8.829], [3.776, 1.716, 8.833], [1.261, 3.323, 8.828], [3.765, 3.766, 9.829], [1.255, 1.272, 9.829], [1.276, 3.768, 9.822], [3.773, 1.281, 9.834], [2.619, 4.038, 12.751], [3.969, 0.321, 12.758], [0.672, 0.377, 12.91], [2.561, 2.304, 12.926], [4.989, 3.003, 13.164], [3.388, 1.402, 14.073], [1.556, 4.607, 14.086], [1.592, 1.363, 14.033], [3.278, 4.714, 14.213], [4.178, 2.194, 15.353], [0.761, 3.813, 15.359], [0.858, 2.095, 15.361], [4.072, 3.919, 15.439], [5.049, 1.329, 16.664], [3.294, 3.001, 16.673], [1.626, 2.938, 16.665], [4.985, 4.696, 16.674], [2.467, 0.481, 16.465], [0.955, 3.991, 17.873], [3.995, 1.994, 17.874], [4.314, 3.673, 18.093], [0.631, 2.322, 18.099], [1.795, 4.825, 19.077], [3.147, 1.141, 19.072], [3.472, 4.508, 19.294], [1.477, 1.469, 19.298], [2.47, 3.803, 20.498], [0.77, 0.46, 20.495], [4.136, 0.521, 20.508], [2.532, 2.134, 20.506], [4.981, 2.975, 20.698]]}, "structure_relaxed_in_r2scan": {"lattice_angstrom": [[5.035, 0.0, 0.0], [0.0, 5.035, 0.0], [-2.1, 0.46, 37.04]], "species": ["B", "B", "B", "B", "B", "B", "B", "B", "Sc", "B", "B", "B", "B", "H", "H", "H", "H", "C", "C", "C", "C", "C", "C", "C", "C", "C", "C", "C", "C", "C", "C", "C", "C", "C", "C", "C", "C", "C", "C", "C", "C", "C", "C", "C", "C", "C", "C", "C", "C", "C", "C", "C", "C", "C", "C", "C", "C", "C", "C", "C", "C", "C", "C", "C", "C", "C", "C", "C", "C", "C", "C", "C", "C", "C", "C", "C", "C", "C", "C", "C", "C", "C", "C", "C", "C", "C", "C", "C", "C", "C", "C", "C", "C", "C", "C", "C", "C", "C", "C", "C", "C", "H", "H", "H", "H", "B", "B", "B", "B", "Sc", "B", "B", "B", "B", "B", "B", "B", "B", "B", "B", "B", "B", "Sc", "B", "B", "B", "B", "B", "B", "B", "B", "B", "B", "B", "B", "Sc"], "cartesian_positions_angstrom": [[3.641, 4.086, -15.41], [0.428, 0.872, -15.281], [3.746, 0.788, -15.286], [5.375, 4.195, -15.271], [2.82, 3.267, -14.209], [1.143, 1.587, -13.938], [1.123, 3.405, -13.986], [2.957, 1.57, -14.003], [4.557, -0.034, -13.086], [2.135, 0.603, -12.934], [5.179, 2.562, -12.945], [3.51, 2.695, -12.708], [2.265, 3.964, -12.712], [1.245, 3.772, -9.836], [3.792, 3.769, -9.826], [1.24, 1.263, -9.842], [3.791, 1.262, -9.842], [4.224, 1.257, -8.836], [0.814, 3.776, -8.831], [4.228, 3.775, -8.823], [0.811, 1.258, -8.835], [3.868, 0.002, -8.021], [1.167, 0.0, -8.022], [3.868, 2.512, -8.02], [1.167, 2.515, -8.022], [2.517, -0.001, -7.215], [2.517, 2.518, -7.215], [5.036, 2.519, -7.028], [5.035, -0.002, -7.028], [2.518, 1.258, -6.289], [2.518, 3.776, -6.286], [-0.001, 1.258, -6.18], [5.035, 3.777, -6.176], [1.273, 3.778, -5.34], [3.763, 1.259, -5.342], [1.272, 1.257, -5.344], [3.763, 3.775, -5.339], [3.763, 0.001, -4.452], [1.273, 0.001, -4.45], [1.273, 2.516, -4.453], [3.763, 2.516, -4.45], [2.518, 2.518, -3.561], [2.518, 0.0, -3.561], [0.0, 2.518, -3.561], [0.0, 0.0, -3.561], [2.518, 3.777, -2.67], [2.518, 1.259, -2.67], [0.0, 3.777, -2.67], [0.0, 1.259, -2.67], [3.777, 1.259, -1.78], [3.777, 3.777, -1.78], [1.259, 1.259, -1.78], [1.259, 3.777, -1.78], [3.777, 2.518, -0.89], [3.777, 5.036, -0.89], [1.259, 2.518, -0.89], [1.259, 5.036, -0.89], [0.0, 0.0, 0.0], [0.0, 2.518, 0.0], [2.518, 0.0, 0.0], [2.518, 2.518, 0.0], [0.0, 1.259, 0.89], [0.0, 3.777, 0.89], [2.518, 1.259, 0.89], [2.518, 3.777, 0.89], [1.259, 3.777, 1.78], [1.259, 1.259, 1.78], [3.777, 3.777, 1.78], [3.777, 1.259, 1.78], [1.259, 0.0, 2.67], [1.259, 2.518, 2.67], [3.777, 0.0, 2.67], [3.777, 2.518, 2.67], [2.518, 2.518, 3.561], [2.518, 0.0, 3.561], [5.036, 2.518, 3.561], [5.036, 0.0, 3.561], [2.516, 1.245, 4.45], [5.037, 3.791, 4.45], [0.001, 1.245, 4.45], [2.516, 3.79, 4.45], [1.259, 3.789, 5.342], [3.776, 1.246, 5.338], [1.258, 1.246, 5.342], [3.777, 3.79, 5.337], [3.776, 2.518, 6.174], [1.259, 2.517, 6.18], [1.259, -0.0, 6.288], [3.779, -0.0, 6.283], [5.033, 2.518, 7.028], [2.52, 2.517, 7.029], [2.521, 0.0, 7.211], [-0.001, -0.0, 7.213], [5.038, 1.35, 8.021], [0.003, 3.686, 8.022], [2.517, 3.687, 8.021], [2.515, 1.349, 8.021], [1.259, 1.706, 8.836], [3.777, 3.33, 8.829], [3.776, 1.708, 8.827], [1.26, 3.328, 8.833], [3.772, 3.764, 9.833], [1.262, 1.276, 9.842], [1.268, 3.76, 9.839], [3.772, 1.278, 9.832], [2.677, 4.056, 12.738], [3.935, 0.267, 12.74], [0.57, 0.405, 12.969], [2.542, 2.388, 12.978], [4.975, 3.013, 13.118], [3.381, 1.408, 14.02], [1.543, 4.609, 14.025], [1.562, 1.388, 13.967], [3.24, 4.747, 14.24], [4.167, 2.188, 15.309], [0.759, 3.817, 15.307], [0.848, 2.102, 15.313], [4.06, 3.926, 15.44], [5.054, 1.324, 16.611], [3.274, 2.953, 16.631], [1.619, 2.939, 16.614], [5.038, 4.704, 16.635], [2.477, 0.468, 16.596], [0.941, 3.958, 17.869], [4.019, 1.999, 17.852], [4.283, 3.696, 17.992], [0.66, 2.285, 18.031], [1.765, 4.774, 19.078], [3.176, 1.15, 19.041], [3.458, 4.512, 19.198], [1.5, 1.437, 19.222], [2.525, 3.768, 20.438], [0.752, 0.476, 20.438], [4.132, 0.491, 20.456], [2.541, 2.112, 20.46], [4.995, 2.964, 20.475]]}}, {"contact_face": "(110)", "contact_strains_percent": [2.1, -3.8], "area_angstrom2": 38.0, "formula": "C120H12B62Sc6", "electron_barrier_eV": 4.94, "hole_barrier_eV": 0.36, "interface_energy_J_per_m2": 2.9, "k_mesh": [6, 4, 1], "largest_force_eV_per_angstrom": 0.343, "relaxation_settled": true, "thickest_mixed_layer_angstrom": 0.0, "contact_atoms": 68, "contact_atoms_over_3.6_angstrom_from_the_semiconductors": 65, "structure_from_the_learned_potential": {"lattice_angstrom": [[5.035, 0.0, 0.0], [0.0, 7.553, 0.0], [1.925, -1.99, 36.102]], "species": ["Sc", "B", "B", "B", "B", "B", "B", "B", "B", "B", "B", "B", "B", "B", "B", "Sc", "H", "H", "H", "H", "H", "H", "C", "C", "C", "C", "C", "C", "C", "C", "C", "C", "C", "C", "C", "C", "C", "C", "C", "C", "C", "C", "C", "C", "C", "C", "C", "C", "C", "C", "C", "C", "C", "C", "C", "C", "C", "C", "C", "C", "C", "C", "C", "C", "C", "C", "C", "C", "C", "C", "C", "C", "C", "C", "C", "C", "C", "C", "C", "C", "C", "C", "C", "C", "C", "C", "C", "C", "C", "C", "C", "C", "C", "C", "C", "C", "C", "C", "C", "C", "C", "C", "C", "C", "C", "C", "C", "C", "C", "C", "C", "C", "C", "C", "C", "C", "C", "C", "C", "C", "C", "C", "C", "C", "C", "C", "C", "C", "C", "C", "C", "C", "C", "C", "C", "C", "C", "C", "C", "C", "C", "C", "H", "H", "H", "H", "H", "H", "Sc", "B", "B", "B", "B", "B", "B", "B", "B", "B", "B", "B", "B", "B", "B", "Sc", "B", "B", "B", "B", "B", "B", "B", "B", "B", "B", "Sc", "B", "B", "B", "B", "B", "B", "B", "B", "B", "B", "B", "B", "Sc", "B", "B", "B", "B", "B", "B", "B", "B", "B", "B", "B", "B"], "cartesian_positions_angstrom": [[2.555, 6.439, -14.714], [0.789, 2.594, -14.75], [4.16, 2.592, -14.681], [3.286, 3.889, -13.779], [1.573, 1.497, -13.618], [-0.07, 6.361, -13.589], [3.316, 1.311, -13.742], [1.554, 3.661, -13.582], [2.634, 2.59, -12.855], [4.105, 4.981, -12.78], [0.737, 0.238, -12.76], [0.717, 4.926, -12.735], [4.115, 0.184, -12.778], [1.541, 6.355, -12.442], [3.289, 6.36, -12.391], [-0.132, 2.578, -12.301], [3.807, 6.294, -9.845], [3.782, 1.24, -9.833], [1.246, 1.243, -9.835], [1.228, 6.305, -9.84], [3.782, 3.795, -9.834], [1.257, 3.799, -9.832], [4.224, 6.295, -8.836], [4.226, 1.259, -8.832], [0.809, 1.255, -8.832], [0.802, 6.303, -8.835], [4.228, 3.777, -8.833], [0.811, 3.776, -8.832], [3.873, 2.519, -8.016], [1.166, 0.002, -8.018], [1.159, 2.515, -8.024], [3.871, 7.552, -8.017], [3.866, 5.037, -8.024], [1.16, 5.043, -8.027], [2.512, 2.512, -7.208], [2.513, 5.036, -7.211], [2.516, 7.553, -7.204], [5.038, 2.522, -7.023], [0.003, -0.0, -7.027], [5.032, 5.04, -7.034], [2.52, 1.256, -6.275], [2.511, 3.777, -6.283], [2.514, 6.292, -6.28], [5.035, 3.784, -6.177], [0.005, 1.26, -6.176], [0.003, 6.293, -6.176], [1.276, 1.26, -5.332], [3.763, 6.291, -5.344], [3.759, 3.782, -5.34], [3.767, 1.258, -5.334], [1.273, 6.297, -5.333], [1.27, 3.774, -5.336], [1.273, 0.002, -4.444], [1.273, 5.034, -4.449], [3.762, 7.546, -4.449], [3.763, 2.521, -4.448], [1.273, 2.519, -4.444], [3.763, 5.04, -4.446], [2.518, 0.0, -3.561], [2.518, 2.518, -3.561], [2.518, 5.036, -3.561], [0.0, 0.0, -3.561], [0.0, 2.518, -3.561], [0.0, 5.036, -3.561], [2.518, 1.259, -2.67], [2.518, 3.777, -2.67], [2.518, 6.294, -2.67], [0.0, 1.259, -2.67], [0.0, 3.777, -2.67], [5.036, 6.294, -2.67], [3.777, 6.294, -1.78], [3.777, 1.259, -1.78], [3.777, 3.777, -1.78], [1.259, 6.294, -1.78], [1.259, 1.259, -1.78], [1.259, 3.777, -1.78], [3.777, 7.553, -0.89], [3.777, 2.518, -0.89], [3.777, 5.036, -0.89], [1.259, 7.553, -0.89], [1.259, 2.518, -0.89], [1.259, 5.036, -0.89], [0.0, 5.036, 0.0], [0.0, 0.0, 0.0], [0.0, 2.518, 0.0], [2.518, 5.036, 0.0], [2.518, 0.0, 0.0], [2.518, 2.518, 0.0], [0.0, 6.294, 0.89], [0.0, 1.259, 0.89], [0.0, 3.777, 0.89], [2.518, 6.294, 0.89], [2.518, 1.259, 0.89], [2.518, 3.777, 0.89], [1.259, 3.777, 1.78], [1.259, 6.294, 1.78], [1.259, 1.259, 1.78], [3.777, 3.777, 1.78], [3.777, 6.294, 1.78], [3.777, 1.259, 1.78], [1.259, 5.036, 2.67], [1.259, 7.553, 2.67], [1.259, 2.518, 2.67], [3.777, 5.036, 2.67], [3.777, 7.553, 2.67], [3.777, 2.518, 2.67], [2.518, 2.518, 3.561], [2.518, 5.036, 3.561], [2.518, 0.0, 3.561], [5.036, 2.518, 3.561], [5.036, 5.036, 3.561], [5.036, 0.0, 3.561], [2.509, 6.294, 4.452], [0.012, 3.775, 4.453], [2.505, 1.258, 4.453], [2.511, 3.778, 4.45], [0.008, 1.259, 4.452], [0.003, 6.295, 4.448], [3.775, 1.262, 5.297], [3.775, 6.297, 5.298], [3.777, 3.781, 5.297], [1.254, 6.3, 5.387], [1.263, 3.78, 5.394], [1.257, 1.259, 5.397], [3.775, 5.039, 6.149], [3.769, 7.557, 6.146], [3.781, 2.52, 6.146], [1.256, 5.043, 6.319], [1.264, 2.52, 6.322], [1.254, 7.552, 6.323], [4.94, 5.046, 7.138], [4.932, 7.559, 7.134], [2.606, 5.04, 7.133], [2.609, 7.554, 7.138], [2.616, 2.52, 7.133], [4.947, 2.516, 7.129], [4.582, 3.776, 7.932], [4.582, 6.303, 7.952], [2.962, 3.783, 7.942], [2.963, 6.294, 7.949], [2.966, 1.262, 7.946], [4.579, 1.266, 7.944], [5.053, 3.756, 8.925], [2.54, 6.309, 8.956], [5.016, 6.328, 8.954], [2.524, 3.79, 8.944], [4.994, 1.264, 8.954], [2.55, 1.266, 8.954], [4.308, 4.399, 11.469], [2.691, 0.616, 11.558], [0.949, 0.629, 11.607], [0.12, 2.054, 11.899], [3.524, 6.796, 11.934], [3.508, 2.001, 11.941], [0.145, 6.743, 11.924], [2.034, 4.391, 12.035], [0.954, 3.314, 12.754], [4.375, 0.619, 12.76], [2.719, 5.673, 12.898], [0.972, 5.49, 12.784], [2.691, 3.093, 12.938], [0.181, 4.391, 13.901], [3.549, 4.39, 13.857], [1.942, 0.546, 13.897], [2.768, 5.707, 14.659], [1.104, 3.012, 14.526], [4.327, 0.611, 14.538], [2.801, 3.084, 14.697], [1.063, 5.742, 14.578], [0.29, 1.76, 15.349], [3.565, 6.883, 15.528], [1.911, 4.389, 15.46], [0.255, 6.994, 15.394], [3.62, 1.928, 15.596], [4.407, 4.489, 16.272], [2.664, 0.607, 16.326], [1.02, 0.617, 16.468], [0.073, 2.019, 17.072], [3.478, 6.999, 17.307], [2.047, 4.378, 17.176], [0.155, 6.804, 17.15], [3.428, 1.733, 17.36], [2.675, 5.738, 18.131], [0.917, 3.263, 17.91], [4.542, 0.611, 18.097], [2.592, 2.969, 18.216], [0.966, 5.537, 17.96], [1.873, 0.496, 18.967], [0.161, 4.384, 18.957], [3.55, 4.375, 18.8], [2.787, 5.535, 19.883], [1.126, 3.049, 19.665], [4.394, 0.607, 19.808], [2.826, 3.25, 19.932], [1.065, 5.675, 19.735], [0.3, 1.892, 20.562], [3.597, 6.794, 20.701], [1.799, 4.382, 20.727], [0.262, 6.858, 20.598], [3.644, 1.995, 20.763]]}, "structure_relaxed_in_r2scan": {"lattice_angstrom": [[5.035, 0.0, 0.0], [0.0, 7.553, 0.0], [1.959, -1.954, 36.103]], "species": ["Sc", "B", "B", "B", "B", "B", "B", "B", "B", "B", "B", "B", "B", "B", "B", "Sc", "H", "H", "H", "H", "H", "H", "C", "C", "C", "C", "C", "C", "C", "C", "C", "C", "C", "C", "C", "C", "C", "C", "C", "C", "C", "C", "C", "C", "C", "C", "C", "C", "C", "C", "C", "C", "C", "C", "C", "C", "C", "C", "C", "C", "C", "C", "C", "C", "C", "C", "C", "C", "C", "C", "C", "C", "C", "C", "C", "C", "C", "C", "C", "C", "C", "C", "C", "C", "C", "C", "C", "C", "C", "C", "C", "C", "C", "C", "C", "C", "C", "C", "C", "C", "C", "C", "C", "C", "C", "C", "C", "C", "C", "C", "C", "C", "C", "C", "C", "C", "C", "C", "C", "C", "C", "C", "C", "C", "C", "C", "C", "C", "C", "C", "C", "C", "C", "C", "C", "C", "C", "C", "C", "C", "C", "C", "H", "H", "H", "H", "H", "H", "Sc", "B", "B", "B", "B", "B", "B", "B", "B", "B", "B", "B", "B", "B", "B", "Sc", "B", "B", "B", "B", "B", "B", "B", "B", "B", "B", "Sc", "B", "B", "B", "B", "B", "B", "B", "B", "B", "B", "B", "B", "Sc", "B", "B", "B", "B", "B", "B", "B", "B", "B", "B", "B", "B"], "cartesian_positions_angstrom": [[2.486, 6.419, -14.672], [0.748, 2.571, -14.761], [4.134, 2.577, -14.69], [3.2, 3.87, -13.868], [1.542, 1.538, -13.593], [-0.157, 6.353, -13.587], [3.308, 1.36, -13.72], [1.49, 3.592, -13.559], [2.619, 2.604, -12.779], [3.979, 4.97, -12.877], [0.76, 0.224, -12.768], [0.655, 4.919, -12.734], [4.081, 0.204, -12.769], [1.451, 6.308, -12.366], [3.323, 6.397, -12.372], [-0.163, 2.578, -12.169], [3.805, 6.294, -9.844], [3.77, 1.242, -9.844], [1.251, 1.245, -9.832], [1.228, 6.294, -9.834], [3.769, 3.787, -9.839], [1.258, 3.788, -9.832], [4.224, 6.294, -8.836], [4.219, 1.258, -8.842], [0.808, 1.259, -8.828], [0.808, 6.294, -8.828], [4.22, 3.773, -8.837], [0.81, 3.774, -8.829], [3.87, 2.514, -8.025], [1.168, -0.002, -8.018], [1.171, 2.516, -8.019], [3.869, 7.552, -8.025], [3.871, 5.036, -8.026], [1.168, 5.035, -8.02], [2.522, 2.519, -7.214], [2.521, 5.034, -7.217], [2.52, 7.55, -7.215], [5.035, 2.519, -7.028], [-0.002, 0.002, -7.029], [5.035, 5.035, -7.029], [2.519, 1.257, -6.289], [2.517, 3.778, -6.287], [2.518, 6.291, -6.286], [5.037, 3.778, -6.178], [0.001, 1.26, -6.178], [0.001, 6.295, -6.178], [1.274, 1.258, -5.342], [3.764, 6.293, -5.342], [3.764, 3.776, -5.342], [3.763, 1.258, -5.342], [1.272, 6.294, -5.34], [1.273, 3.774, -5.339], [1.273, 0.001, -4.45], [1.273, 5.034, -4.451], [3.763, 7.552, -4.451], [3.763, 2.517, -4.451], [1.273, 2.515, -4.45], [3.763, 5.034, -4.451], [2.518, 0.0, -3.561], [2.518, 2.518, -3.561], [2.518, 5.036, -3.561], [0.0, 0.0, -3.561], [0.0, 2.518, -3.561], [0.0, 5.036, -3.561], [2.518, 1.259, -2.67], [2.518, 3.777, -2.67], [2.518, 6.294, -2.67], [0.0, 1.259, -2.67], [0.0, 3.777, -2.67], [5.036, 6.294, -2.67], [3.777, 6.294, -1.78], [3.777, 1.259, -1.78], [3.777, 3.777, -1.78], [1.259, 6.294, -1.78], [1.259, 1.259, -1.78], [1.259, 3.777, -1.78], [3.777, 7.553, -0.89], [3.777, 2.518, -0.89], [3.777, 5.036, -0.89], [1.259, 7.553, -0.89], [1.259, 2.518, -0.89], [1.259, 5.036, -0.89], [0.0, 5.036, 0.0], [0.0, 0.0, 0.0], [0.0, 2.518, 0.0], [2.518, 5.036, 0.0], [2.518, 0.0, 0.0], [2.518, 2.518, 0.0], [0.0, 6.294, 0.89], [0.0, 1.259, 0.89], [0.0, 3.777, 0.89], [2.518, 6.294, 0.89], [2.518, 1.259, 0.89], [2.518, 3.777, 0.89], [1.259, 3.777, 1.78], [1.259, 6.294, 1.78], [1.259, 1.259, 1.78], [3.777, 3.777, 1.78], [3.777, 6.294, 1.78], [3.777, 1.259, 1.78], [1.259, 5.036, 2.67], [1.259, 7.553, 2.67], [1.259, 2.518, 2.67], [3.777, 5.036, 2.67], [3.777, 7.553, 2.67], [3.777, 2.518, 2.67], [2.518, 2.518, 3.561], [2.518, 5.036, 3.561], [2.518, 0.0, 3.561], [5.036, 2.518, 3.561], [5.036, 5.036, 3.561], [5.036, 0.0, 3.561], [2.509, 6.294, 4.452], [0.009, 3.777, 4.45], [2.511, 1.259, 4.451], [2.51, 3.776, 4.45], [0.008, 1.259, 4.45], [0.007, 6.294, 4.451], [3.778, 1.262, 5.294], [3.776, 6.296, 5.295], [3.777, 3.779, 5.292], [1.258, 6.297, 5.394], [1.259, 3.776, 5.392], [1.259, 1.258, 5.391], [3.773, 5.036, 6.144], [3.774, 7.556, 6.143], [3.776, 2.523, 6.143], [1.258, 5.035, 6.32], [1.264, 2.517, 6.321], [1.262, 7.555, 6.323], [4.946, 5.039, 7.133], [4.945, 7.556, 7.129], [2.604, 5.039, 7.135], [2.609, 7.553, 7.136], [2.61, 2.518, 7.135], [4.949, 2.514, 7.13], [4.586, 3.777, 7.934], [4.582, 6.297, 7.939], [2.96, 3.78, 7.945], [2.959, 6.294, 7.95], [2.961, 1.259, 7.947], [4.582, 1.259, 7.941], [5.058, 3.761, 8.935], [2.532, 6.304, 8.957], [5.015, 6.316, 8.945], [2.523, 3.777, 8.95], [5.0, 1.256, 8.95], [2.536, 1.259, 8.952], [4.311, 4.384, 11.342], [2.76, 0.551, 11.528], [0.897, 0.672, 11.524], [0.086, 2.046, 11.892], [3.541, 6.758, 11.913], [3.411, 1.987, 12.042], [0.218, 6.747, 11.942], [2.037, 4.362, 11.939], [0.922, 3.366, 12.724], [4.327, 0.611, 12.75], [2.758, 5.597, 12.86], [0.988, 5.446, 12.774], [2.633, 3.096, 13.025], [0.176, 4.395, 13.914], [3.564, 4.387, 13.856], [1.912, 0.538, 13.841], [2.734, 5.707, 14.63], [1.148, 2.984, 14.474], [4.279, 0.613, 14.511], [2.817, 3.115, 14.743], [1.034, 5.745, 14.594], [0.296, 1.724, 15.311], [3.522, 6.918, 15.493], [1.856, 4.402, 15.483], [0.226, 7.023, 15.397], [3.653, 1.96, 15.644], [4.371, 4.519, 16.306], [2.65, 0.619, 16.353], [1.017, 0.624, 16.466], [0.026, 2.027, 17.028], [3.484, 6.962, 17.274], [1.992, 4.397, 17.174], [0.16, 6.84, 17.169], [3.401, 1.778, 17.371], [2.678, 5.725, 18.112], [0.889, 3.241, 17.892], [4.489, 0.612, 18.096], [2.548, 2.988, 18.242], [0.97, 5.592, 17.988], [1.846, 0.5, 18.943], [0.143, 4.392, 18.926], [3.546, 4.386, 18.8], [2.762, 5.518, 19.886], [1.143, 3.042, 19.617], [4.344, 0.609, 19.787], [2.82, 3.302, 19.959], [1.026, 5.661, 19.759], [0.305, 1.884, 20.516], [3.573, 6.8, 20.699], [1.745, 4.396, 20.752], [0.234, 6.872, 20.617], [3.674, 2.036, 20.799]]}}], "notes_on_the_results": {"notes": ["at hole barriers under 0.59 eV the Fermi level is inside r²SCAN's own valence band, whose holes may hold the barrier up", "the search could add or remove atoms at the chemical potentials given, as if from a reservoir, and the interface energy includes what that gained; had the two crystals been their only source, with pure elements left over, the same cells would give 2.80 J/m², or less if those elements reacted in turn"]}, "run_times": ["structure search with the learned potential PET-MAD, 2 runs (136 to 200 atoms): 846 to 972 s each on 16 vCPUs (Intel Xeon).", "r²SCAN relaxation in our DFT code, 2 runs (136 to 200 atoms): 404 to 474 s each on 16 vCPUs (Intel Xeon).", "r²SCAN single point in our DFT code, 2 runs (136 to 200 atoms): 353 to 667 s each on 16 vCPUs (AMD EPYC)."]}